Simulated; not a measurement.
{"formula": "NaCa2PuF8", "space_group": "I4/mmm", "property": "orbital make-up of the electronic states", "method": {"name": "r²SCAN+U (U = 1 eV on Pu), with Löwdin's projections of the states", "program": "dft", "known_error": "We haven't tested it with a U on an f shell, and without a U another choice of orbitals often changes a share by 10 to 60% of itself, and typically moves a centre by 0.1 eV, or by 0.3 for an early metal's d and 0.7 for a metal's p."}, "notes": ["The DFT code projects the states on free atoms' orbitals, made orthogonal by Löwdin's method, and our own script averages over energy, so counts and shares are approximate.", "A shell's centre is the mean energy of the middle 80% of its filled states, over all its element's atoms, and its marks are the means around their 10% and 90% points. Its count includes its share of the bonds, so a formally empty shell has one too.", "What a shell has below the lowest energy that is counted, as in the 2s bands of N, O and F, is left out, so its count can be short.", "Energies are from the valence-band top, and states are counted down to −12 eV. A shell may have gaps between its marks, so its centre is a mean and needn't be a level. Weight in a distant band can pull a mark far out, and the centre too.", "The U lowers the filled states of the shell that it acts on and raises the empty ones, so these figures depend on its size.", "In reality the 5f states of Pu are much changed by spin–orbit coupling and by correlation, which are left out, so their figures are only a rough guide.", "The shares of the highest filled and the lowest empty state are means over any states that are degenerate with them. Those within 0.3 eV can differ, since a flatter band nearby can outweigh that state.", "The rest of the states lies in shells that aren't named, such as most elements' outer s, or in no orbital, as between the atoms. Most metals' empty p shells aren't projected on, so their neighbours' counts and shares take in part of that weight.", "The empty d shell of Ca is projected on for the shares, and not for the counts.", "The d shells of Ca and Pu are wide enough to take in part of the neighbours' states, so their weight in the filled states can be too high.", "The remaining notes are on the crystal's structure and ground state.", "With spin–orbit coupling a gap in r²SCAN+U is usually too narrow, so it needn't be nearer the real one than the gap without.", "r²SCAN+U can choose the wrong magnetic order, or give one to a crystal that really has none."], "caution": "The crystal's structure or ground state is in some doubt; see the notes after the results.", "values": {"filled_shells": {"Pu 6d": {"electrons_per_atom": 0.9, "centre_eV": -6.27, "lower_mark_eV": -6.7, "upper_mark_eV": -5.4}, "Pu 5f": {"electrons_per_atom": 5.2, "centre_eV": -0.59, "lower_mark_eV": -2.9, "upper_mark_eV": 0.0}, "F 2p": {"electrons_per_atom": 5.7, "centre_eV": -5.46, "lower_mark_eV": -6.4, "upper_mark_eV": -4.6}}, "shares_within_0.3_eV_of_the_valence_band_top_percent": {"Pu 5f": 95, "F 2p": 4, "the rest": 1}, "shares_within_0.3_eV_of_the_conduction_band_bottom_percent": {"Pu 5f": 96, "F 2p": 3, "the rest": 1}, "shares_of_the_highest_filled_state_percent": {"Pu 5f": 94, "F 2p": 4, "the rest": 1}, "shares_of_the_lowest_empty_state_percent": {"Pu 5f": 96, "F 2p": 3, "Ca 3d": 1, "the rest": 1}, "other_spins_edge_below_the_valence_band_top_eV": 4.23, "other_spins_edge_above_the_conduction_band_bottom_eV": 1.5, "top_and_bottom_have_opposite_spins": false}, "structure": {"cell": {"a": 5.495, "c": 11.047}, "sites": [["Na", "2a", 0, 0, 0], ["Ca", "4d", 0, 0.5, 0.25], ["Pu", "2b", 0, 0, 0.5], ["F", "16m", 0.2463, 0.2463, 0.3721]], "relaxed_in": "r²SCAN+U (U = 1 eV on Pu)", "starting_structure": "a calculated one, made by putting other elements into a structure from the Materials Project or the Crystallography Open Database and relaxing it with the learned potential PET-OMat"}, "ground_state": {"method": "r²SCAN+U", "program": "dft", "energy_above_hull_meV_per_atom": 6, "magnetic_order": "ferromagnetic", "kind_of_order_is_decided_in_this_method": false}, "notes_on_the_results": {"notes": ["The remaining notes are on the crystal's structure and ground state.", "The ground state's moments on plutonium are the spins alone, without the orbital moments that spin–orbit coupling brings. The real moments on plutonium, and their order, may be quite different, or they may vanish.", "The magnetic order is undecided, since the lowest states are too close to rank with confidence.", "An order of the f orbitals strains the crystal by up to 0.6% and shifts atoms by up to 0.02 Å, which is averaged out in the structure that is given.", "The electrons with a U may settle in several states, and this is the lowest that a search found in this cell."]}, "run_times": {"this_property": ["r²SCAN+U single point with density of states, 2 runs (12 atoms, 5×5×5 k-mesh, 1,210-point k-mesh for the density of states, spin-polarised): 70 to 81 s each on 16 vCPUs (Intel Xeon).", "Of these, the runs added for the analysis of the shells (methods run: r²SCAN+U) used 22 vCPU-minutes.", "Of these, the runs added for the analysis of the band edges (methods run: r²SCAN+U) used 19 vCPU-minutes.", "A calculation may also rest on runs that weren't added for it."]}}